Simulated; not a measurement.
{"step": "Al(CH3CH(CH2)CH3)Cl2* → Al(CH3CH(CH2)CH3)Cl* + Cl*", "abbreviations": {"CH3CH(CH2)CH3": "isobutyl, C4H9"}, "face": "Al₃Ti(110)", "about": "Part of a network of reactions for the thermal atomic layer deposition of Al3Ti on itself. The slab was cut from the crystal at rev-vdW-DF2's lattice (a = 3.833, c = 8.610 Å), and is 8.1 Å thick, with its lowest 57% of atoms held and Al outermost. In rev-vdW-DF2 it had the lowest surface energy of 23 endings of 9 low-index faces that aren't polar, each in its smallest cell, at chemical potentials midway between those of the film's equilibria with its two neighbouring solids. In rev-vdW-DF2's tests of this slab with Cl, CO and an adatom, a finer k-mesh than the energies' moved an energy of adsorption by up to 0.03 eV (1.9%), a wider cell (where the site was the same) by 0.007 eV (0.5%), and more held layers by 0.07 eV (4.5%), where the percentages are of those energies' mean size.", "method": "Plane-wave PAW DFT in our DFT code. rev-vdW-DF2 made the structures and vibrations, from starts that learned potentials proposed, and r²SCAN+rVV10, optB88-vdW and RPBE are single points on those structures. optB88-vdW is close kin to rev-vdW-DF2, so their agreement shows little, and RPBE has no dispersion, so it binds large fragments too weakly. A star marks what is adsorbed. Each fragment is alone in its cell on a clean face, where a film that grows is crowded and rough. Energies are electronic, with no zero-point energy unless they say so. The slab is Al66Ti18, with its lowest 48 atoms held, in a cell of 1.40 nm² by 27.5 Å, with a dipole correction. Its k-mesh is 2×2 shifted for structures and 3×3 shifted for energies, which are extrapolated from a Gaussian smearing of 0.2 eV. Each energy had a search for lower electronic states. rev-vdW-DF2's also tested for a magnet, and the other methods have spin only where it found one. Wavenumbers are with the slab held still, so by the reduced mass the stretch of a bond to one of its atoms is too low, by up to about half where that atom is much the lighter. Reactants and products are each at their lowest found, and apart, from runs that aren't among those timed here. Free molecules and solids were relaxed in rev-vdW-DF2 too, in cells and meshes of their own, and each method has one cutoff for them and the slab. Atoms count as bonded within 1.22 times the sum of their covalent radii plus 0.1 Å, and hollows of different stacking aren't told apart.", "search": "The learned potential PET-MAD began 18 scans and 40 guesses with the bonds half made, and refined the lowest, which it also tried at 24 other places. Another learned potential climbed from 32 copies of the lowest tops. DFT tried 4 of the lowest paths, and a lower one may exist. Moves between sites and conformers are taken to be faster than the step. One calculator jumped between all these structures, which is the likely cause of any warning on its trajectory's energy.", "known_errors": ["Against 15 barriers of small molecules on Ru, Rh, Ir and NiAl, derived from measurements (three are those of functionals that match molecular beams, one of them RPBE), the mean absolute error was 0.41 eV (46% of the mean size) in rev-vdW-DF2, 0.50 (55%) in r²SCAN+rVV10, 0.35 (39%) in optB88-vdW and 0.16 (18%) in RPBE. On average rev-vdW-DF2 put the 7 from the gas 0.56 eV (77%) too low, the 5 splittings on the surface 0.29 eV (31%) too low and the 3 recombinations 0.28 eV (22%) too high. In rev-vdW-DF2, 29 differences between them of over 0.2 eV (0.87 on average) were 58% off, and 86% had the right sign. So rev-vdW-DF2 missed our pass mark (0.2 eV and 25%, with differences under 50% off and 85% right in sign). RPBE met it. Trends between faces are barely tested. No measured case had a halogen, a precursor or a large ligand, or was on Mo or a silicide.", "In all 26 whole reactions that were checked against tabulated enthalpies (of metal halides, carbonyls and RuO₄), all four methods put the way from the gaseous precursor to the film too far uphill, by a mean 1.6 to 1.9 eV a molecule (47% to 57% of the mean size). Their spread doesn't show this error, and how it's shared among the steps is unknown.", "A random 162 steps were searched again on PET-MAD alone, about three times as hard and from another seed. In rev-vdW-DF2 its top was over 0.1 eV lower (about 14% of a typical barrier) in 24, and that much higher in 11. Only 10 of the lower ones were converged saddles that lead to the products, and those were at most 0.5 eV lower.", "As a test of the program alone, VASP made r²SCAN+rVV10 single points on the same structures for 1099 steps of smaller fragments without spin. Its barriers differed from our DFT code's by a mean 0.004 eV (0.6% of their mean size), and by at most 0.03."], "outcome": "The top is a saddle that was converged on DFT's forces, with a negative curvature along its mode. DFT relaxations from its two sides gave the structures before and after it. Those could stop at 0.05 eV/Å, so either may be a shelf and no true minimum.", "top_above_the_reactants_eV": {"rev-vdW-DF2": 0.21, "r²SCAN+rVV10": 0.23, "optB88-vdW": 0.22, "RPBE": 0.17, "range": "0.06 eV, 29% of their mean size (0.02 eV without RPBE)"}, "top_above_the_free_molecule_eV": {"rev-vdW-DF2": -1.71, "r²SCAN+rVV10": -1.76, "optB88-vdW": -1.72, "RPBE": -0.59, "range": "1.17 eV, 81% of their mean size (0.05 eV without RPBE)", "signs": "agree"}, "reaction_energy_eV": {"rev-vdW-DF2": 0.21, "r²SCAN+rVV10": 0.22, "optB88-vdW": 0.24, "RPBE": 0.06, "range": "0.18 eV, 99% of their mean size (0.03 eV without RPBE)", "signs": "agree"}, "rates": {"about": "By transition-state theory, at kT/h over the highest in free energy of the top and the two sides, with no tunnelling, diffusion or count of equivalent paths. Where two fragments meet, a constant is per site, and is to be multiplied by both coverages. The adsorbate's atoms vibrate harmonically on a rigid slab, with imaginary modes and those under 50 cm⁻¹ raised to that, which understates the entropy of what is loosely bound.", "°C": [200, 300, 400], "forward": {"rev-vdW-DF2_zero_point_change_to_the_top_eV": -0.01, "rev-vdW-DF2_prefactor_over_the_top_at_300_°C_per_s": "5.6e+12", "log10_rate_constant_per_s": {"rev-vdW-DF2": [10.6, 11.0, 11.2], "r²SCAN+rVV10": [10.3, 10.8, 11.1], "optB88-vdW": [10.5, 10.9, 11.2], "RPBE": [11.0, 11.3, 11.5], "range": [0.7, 0.5, 0.4], "range_without_RPBE": [0.3, 0.2, 0.1]}}, "backward": {"rev-vdW-DF2_zero_point_change_to_the_top_eV": 0.0, "rev-vdW-DF2_prefactor_over_the_top_at_300_°C_per_s": "2.0e+12", "log10_rate_constant_per_s": {"rev-vdW-DF2": [12.3, 12.3, 12.3], "r²SCAN+rVV10": [12.1, 12.2, 12.2], "optB88-vdW": [12.5, 12.5, 12.4], "RPBE": [11.1, 11.3, 11.5], "range": [1.4, 1.2, 0.9], "range_without_RPBE": [0.4, 0.3, 0.2]}}, "from_the_gas": {"about": "Of an ideal gas that is trapped at every collision, and then either leaves or takes this step, on 15 sites a nm².", "collisions_per_site_and_s_at_10_Pa": [6500.0, 5900.0, 5400.0], "log10_chance_per_collision": {"rev-vdW-DF2": [0.0, 0.0, 0.0], "r²SCAN+rVV10": [0.0, 0.0, 0.0], "optB88-vdW": [0.0, 0.0, 0.0], "RPBE": [-0.1, -0.5, -1.1], "range": [0.1, 0.5, 1.1], "range_without_RPBE": [0.0, 0.0, 0.0]}}}, "in_rev-vdW-DF2": {"apart": {"Al(CH3CH(CH2)CH3)Cl2*": "Al to 4 Al and 1 Ti; Cl to 1 Al (×2)", "Al(CH3CH(CH2)CH3)Cl*": "Al to 4 Al and 1 Ti; Cl to 1 Al", "Cl*": "Cl to 2 Al"}, "along_the_path": {"before": {"eV_against_the_top_on_the_structures_mesh": -0.21, "parting_Al1–Cl15_Å": 2.43, "bonded": "Al to 4 Al and 1 Ti; Cl to 1 Al (×2)"}, "top": {"eV_against_the_top_on_the_structures_mesh": 0.0, "parting_Al1–Cl15_Å": 3.25, "bonded": "Al to 4 Al and 1 Ti; Cl to 2 Al; Cl to 1 Al"}, "after": {"eV_against_the_top_on_the_structures_mesh": -0.03, "parting_Al1–Cl15_Å": 3.64, "bonded": "Al to 4 Al and 1 Ti; Cl to 2 Al; Cl to 1 Al"}}, "at_the_top": {"bonds_to_the_slab_Å": {"Al1–Ti(s)": [2.69], "Al1–Al(s)": [2.89, 2.92, 2.97, 3.0], "Cl15–Al(s)": [2.3, 2.77], "Cl16–Al(s)": [2.37]}, "own_bonds_Å": {"Al1–C2": 1.99, "C2–C5": 1.54, "C5–C7": 1.53, "C5–C11": 1.53, "Al1–Cl16": 2.39}, "bader_charge_e": -1.34, "bader_charges_e": {"Al1": 1.1, "C2": -0.67, "C5": 0.08, "C7": 0.02, "C11": 0.02, "Cl15": -0.83, "Cl16": -0.88}, "work_function_eV": {"clean": 4.3, "with_it": 4.52}, "d_band_centre_of_the_bonded_atoms_when_clean_eV": 1.23, "largest_move_of_a_slab_atom_Å": 0.11, "wavenumbers_cm-1": "63i 34 42 58 60 68 80 93 155 165 181 203 237 238 269 287 341 370 416 617 642 798 893 926 936 986 1041 1138 1153 1174 1303 1303 1346 1364 1383 1422 1436 1446 1447 2829 2880 2911 2922 2934 2970 2988 2988 2992", "structure_Å": "Al1 0.00 0.00 1.43; C2 -1.02 0.70 2.99; H3 -0.45 0.52 3.92; H4 -1.06 1.80 2.88; C5 -2.44 0.13 3.13; H6 -2.92 0.11 2.12; C7 -2.42 -1.31 3.65; H8 -1.80 -1.97 3.02; H9 -1.99 -1.34 4.67; H10 -3.43 -1.74 3.69; C11 -3.32 1.01 4.02; H12 -3.38 2.04 3.62; H13 -2.91 1.07 5.04; H14 -4.35 0.61 4.09; Cl15 2.41 2.07 2.14; Cl16 1.42 -1.65 2.42; Ti(s) 0.07 0.06 -1.26; Al(s) 1.43 2.22 0.06; Al(s) -1.30 -2.10 -0.06; Al(s) -1.31 2.25 -0.06; Al(s) 1.50 -2.11 0.10; Al(s) 4.18 2.21 0.01"}}, "notes": ["No barrier was sought between the gas and its adsorbed state."], "run_times": ["a search for a fragment's poses with the learned potential PET-MAD (100 atoms): 986 s on 16 vCPUs (Intel Xeon).", "a search for a step's saddles with the learned potential PET-MAD (100 atoms): 1,275 s on 16 vCPUs (Intel Xeon).", "rev-vdW-DF2 search for a saddle and its ends in our DFT code, with the learned potential PET-MAD choosing the steps, 2 runs (100 atoms): 271 to 722 s each on 16 vCPUs (AMD EPYC).", "rev-vdW-DF2 relaxation of a slab in our DFT code (84 atoms): 22 s on 16 vCPUs (AMD EPYC).", "rev-vdW-DF2 single point on a slab in our DFT code, with a search for lower electronic states, 3 runs (84 to 100 atoms): 15 to 284 s each on 16 vCPUs (AMD EPYC).", "r²SCAN+rVV10 single point on a slab in our DFT code, with a search for lower electronic states, 2 runs (84 to 100 atoms): 85 to 105 s each on 16 vCPUs (AMD EPYC).", "optB88-vdW single point on a slab in our DFT code, with a search for lower electronic states, 2 runs (84 to 100 atoms): 29 to 62 s each on 16 vCPUs (AMD EPYC).", "RPBE single point on a slab in our DFT code, with a search for lower electronic states, 2 runs (84 to 100 atoms): 21 to 48 s each on 16 vCPUs (AMD EPYC).", "searches for saddles and their ends with a learned potential, and not DFT (100 atoms): 34 s on one shared H100.", "rev-vdW-DF2 force constants of an adsorbate by finite differences in our DFT code, 3 runs (100 atoms): 397 to 1,095 s each on 16 vCPUs (AMD EPYC, Intel Xeon)."]}